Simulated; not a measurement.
{"series": "Core levels of the products of the adsorption of the carboxylic acids, RCOOH, on bare CoSi₂(111), ending in a Si–Co–Si trilayer", "what_changes": "the group R", "about": "These values are gathered from the members' own records, and the series may have further members that aren't given here. A pair of members is compared in the methods that have both. The methods disagree on it if two put it in opposite orders, each by more than any stated margin, and it's otherwise too close to tell if one is within that margin. Signs are counted likewise. A percentage is null where the mean size is within the margin. Agreement between methods doesn't show that they're right.", "quantities": [{"quantity": "O 1s binding energy from the Fermi level, in eV", "methods_and_checks": ["Plane-wave PAW DFT in VASP 6.6.1, as the difference of total energies with and without a core hole, corrected on a surface for the hole's periodic images. Each functional takes the same structure, which r²SCAN+rVV10 in our DFT code relaxed, mostly from a learned potential's proposal. Each element's binding energies are tied to one measured line, so the functionals' agreement on their size shows little, and it's their changes between members that test them. The runs have a frozen core, and on our test molecules r²SCAN's 2p shifts of Al, Si, P and S were on average 6 to 7% larger than all-electron PySCF's, by up to 0.6 eV, and some metals' were off by as large a share or more. A small shift whose initial- and final-state parts nearly cancel can be off by a larger one. A member with unlike atoms of an element gives the sort that its note names. Unless the quantity names an element, that atom can be of another element from one member to the next, as the one that binds comes first. Outside metals each face has its own zero, its vacuum level, so a change of binding energy between faces includes that of their potentials, and spectra wouldn't show it as it stands. Members can differ in their site and coverage, and their own records have the known errors."], "members": [{"member": "HCOOH", "note": "1s of O in CHO, bonded to C, and to Si of the surface; its sort is unchecked against measurements", "r²SCAN": 531.72, "RPBE": 531.71, "PBEsol": 531.84}, {"member": "AcOH", "note": "1s of O in C2H3O, bonded to C, and to Si of the surface; its sort is unchecked against measurements", "r²SCAN": 531.72, "RPBE": 531.71, "PBEsol": 531.84}, {"member": "EtCOOH", "note": "1s of O in C3H5O, bonded to C, and to Si of the surface; its sort is unchecked against measurements", "r²SCAN": 531.7, "RPBE": 531.68, "PBEsol": 531.82}, {"member": "CF3COOH", "note": "1s of O in OH, bonded to H, and to Si and Co of the surface; its sort is unchecked against measurements", "r²SCAN": 531.98, "RPBE": 531.94, "PBEsol": 532.05}], "agreement": {"margin": 0.1, "all methods": {"on_each_member's_sign": {"agree": 4, "disagree": 0}, "on_each_pair's_order": {"agree": 3, "disagree": 0, "too_close_to_tell": 3}}, "RPBE against r²SCAN": {"on_each_member's_sign": {"agree": 4, "disagree": 0}, "on_each_pair's_order": {"agree": 3, "disagree": 0, "too_close_to_tell": 3}, "mean_difference": -0.02, "mean_absolute_difference_as_percent_of_the_mean_size": 0.0, "mean_absolute_difference_in_changes_between_members_as_percent_of_their_mean_size": 11.9}, "PBEsol against r²SCAN": {"on_each_member's_sign": {"agree": 4, "disagree": 0}, "on_each_pair's_order": {"agree": 3, "disagree": 0, "too_close_to_tell": 3}, "mean_difference": 0.107, "mean_absolute_difference_as_percent_of_the_mean_size": 0.0, "mean_absolute_difference_in_changes_between_members_as_percent_of_their_mean_size": 17.9}}}, {"quantity": "shift of the named atom's line from the free molecule's, in eV", "methods_and_checks": ["Plane-wave PAW DFT in VASP 6.6.1, as the difference of total energies with and without a core hole, corrected on a surface for the hole's periodic images. Each functional takes the same structure, which r²SCAN+rVV10 in our DFT code relaxed, mostly from a learned potential's proposal. Each element's binding energies are tied to one measured line, so the functionals' agreement on their size shows little, and it's their changes between members that test them. The runs have a frozen core, and on our test molecules r²SCAN's 2p shifts of Al, Si, P and S were on average 6 to 7% larger than all-electron PySCF's, by up to 0.6 eV, and some metals' were off by as large a share or more. A small shift whose initial- and final-state parts nearly cancel can be off by a larger one. A member with unlike atoms of an element gives the sort that its note names. Unless the quantity names an element, that atom can be of another element from one member to the next, as the one that binds comes first. Outside metals each face has its own zero, its vacuum level, so a change of binding energy between faces includes that of their potentials, and spectra wouldn't show it as it stands. Members can differ in their site and coverage, and their own records have the known errors."], "members": [{"member": "HCOOH", "note": "1s of O in CHO, bonded to C, and to Si of the surface; counted from free HCOOH's O bonded to C; its sort is unchecked against measurements", "r²SCAN": -1.87, "RPBE": -2.03, "PBEsol": -1.93}, {"member": "AcOH", "note": "1s of O in C2H3O, bonded to C, and to Si of the surface; counted from free AcOH's O bonded to C; its sort is unchecked against measurements", "r²SCAN": -1.18, "RPBE": -1.33, "PBEsol": -1.22}, {"member": "EtCOOH", "note": "1s of O in C3H5O, bonded to C, and to Si of the surface; counted from free EtCOOH's O bonded to C; its sort is unchecked against measurements", "r²SCAN": -1.06, "RPBE": -1.21, "PBEsol": -1.11}, {"member": "CF3COOH", "note": "1s of O in OH, bonded to H, and to Si and Co of the surface; counted from free CF3COOH's O bonded to H and C; its sort is unchecked against measurements", "r²SCAN": -4.1, "RPBE": -4.17, "PBEsol": -4.07}], "agreement": {"margin": 0.1, "all methods": {"on_each_member's_sign": {"agree": 4, "disagree": 0}, "on_each_pair's_order": {"agree": 6, "disagree": 0}}, "RPBE against r²SCAN": {"on_each_member's_sign": {"agree": 4, "disagree": 0}, "on_each_pair's_order": {"agree": 6, "disagree": 0}, "mean_difference": -0.133, "mean_absolute_difference_as_percent_of_the_mean_size": 6.5, "mean_absolute_difference_in_changes_between_members_as_percent_of_their_mean_size": 2.8}, "PBEsol against r²SCAN": {"on_each_member's_sign": {"agree": 4, "disagree": 0}, "on_each_pair's_order": {"agree": 6, "disagree": 0}, "mean_difference": -0.03, "mean_absolute_difference_as_percent_of_the_mean_size": 2.2, "mean_absolute_difference_in_changes_between_members_as_percent_of_their_mean_size": 2.9}}}, {"quantity": "C 1s binding energy from the Fermi level, in eV", "methods_and_checks": ["Plane-wave PAW DFT in VASP 6.6.1, as the difference of total energies with and without a core hole, corrected on a surface for the hole's periodic images. Each functional takes the same structure, which r²SCAN+rVV10 in our DFT code relaxed, mostly from a learned potential's proposal. Each element's binding energies are tied to one measured line, so the functionals' agreement on their size shows little, and it's their changes between members that test them. The runs have a frozen core, and on our test molecules r²SCAN's 2p shifts of Al, Si, P and S were on average 6 to 7% larger than all-electron PySCF's, by up to 0.6 eV, and some metals' were off by as large a share or more. A small shift whose initial- and final-state parts nearly cancel can be off by a larger one. A member with unlike atoms of an element gives the sort that its note names. Unless the quantity names an element, that atom can be of another element from one member to the next, as the one that binds comes first. Outside metals each face has its own zero, its vacuum level, so a change of binding energy between faces includes that of their potentials, and spectra wouldn't show it as it stands. Members can differ in their site and coverage, and their own records have the known errors."], "members": [{"member": "HCOOH", "note": "1s of C in CHO, bonded to H and O, and to Co of the surface; its sort is unchecked against measurements", "r²SCAN": 284.86, "RPBE": 284.81, "PBEsol": 284.97}, {"member": "AcOH", "note": "1s of C in C2H3O, bonded to O and C, and to Co of the surface; its sort is unchecked against measurements", "r²SCAN": 285.15, "RPBE": 285.08, "PBEsol": 285.28}, {"member": "EtCOOH", "note": "1s of C in C3H5O, bonded to O and C, and to Co of the surface; its sort is unchecked against measurements", "r²SCAN": 285.05, "RPBE": 284.99, "PBEsol": 285.19}, {"member": "CF3COOH", "note": "1s of C in C2F3O, bonded to O and C, and to Co of the surface; its sort is unchecked against measurements", "r²SCAN": 285.01, "RPBE": 284.97, "PBEsol": 285.17}], "agreement": {"margin": 0.1, "all methods": {"on_each_member's_sign": {"agree": 4, "disagree": 0}, "on_each_pair's_order": {"agree": 4, "disagree": 0, "too_close_to_tell": 2}}, "RPBE against r²SCAN": {"on_each_member's_sign": {"agree": 4, "disagree": 0}, "on_each_pair's_order": {"agree": 4, "disagree": 0, "too_close_to_tell": 2}, "mean_difference": -0.055, "mean_absolute_difference_as_percent_of_the_mean_size": 0.0, "mean_absolute_difference_in_changes_between_members_as_percent_of_their_mean_size": 11.0}, "PBEsol against r²SCAN": {"on_each_member's_sign": {"agree": 4, "disagree": 0}, "on_each_pair's_order": {"agree": 4, "disagree": 0, "too_close_to_tell": 2}, "mean_difference": 0.135, "mean_absolute_difference_as_percent_of_the_mean_size": 0.0, "mean_absolute_difference_in_changes_between_members_as_percent_of_their_mean_size": 17.6}}}, {"quantity": "shift from the substrate's own line, of a surface atom that the species has changed, in eV", "methods_and_checks": ["Plane-wave PAW DFT in VASP 6.6.1, as the difference of total energies with and without a core hole, corrected on a surface for the hole's periodic images. Each functional takes the same structure, which r²SCAN+rVV10 in our DFT code relaxed, mostly from a learned potential's proposal. Each element's binding energies are tied to one measured line, so the functionals' agreement on their size shows little, and it's their changes between members that test them. The runs have a frozen core, and on our test molecules r²SCAN's 2p shifts of Al, Si, P and S were on average 6 to 7% larger than all-electron PySCF's, by up to 0.6 eV, and some metals' were off by as large a share or more. A small shift whose initial- and final-state parts nearly cancel can be off by a larger one. A member with unlike atoms of an element gives the sort that its note names. Unless the quantity names an element, that atom can be of another element from one member to the next, as the one that binds comes first. Outside metals each face has its own zero, its vacuum level, so a change of binding energy between faces includes that of their potentials, and spectra wouldn't show it as it stands. Members can differ in their site and coverage, and their own records have the known errors."], "members": [{"member": "HCOOH", "note": "2p3/2 of surface Co bonded to 7 Si, and to C of the species; its sort is unchecked against measurements", "r²SCAN": 0.43, "RPBE": 0.39, "PBEsol": 0.39}, {"member": "AcOH", "note": "2p3/2 of surface Co bonded to 7 Si, and to C of the species; its sort is unchecked against measurements", "r²SCAN": 0.4, "RPBE": 0.37, "PBEsol": 0.37}, {"member": "EtCOOH", "note": "2p3/2 of surface Co bonded to 7 Si, and to C of the species; its sort is unchecked against measurements", "r²SCAN": 0.4, "RPBE": 0.37, "PBEsol": 0.36}, {"member": "CF3COOH", "note": "2p3/2 of surface Co bonded to 7 Si, and to C of the species; its sort is unchecked against measurements", "r²SCAN": 0.49, "RPBE": 0.45, "PBEsol": 0.44}], "agreement": {"margin": 0.1, "all methods": {"on_each_member's_sign": {"agree": 4, "disagree": 0}, "on_each_pair's_order": {"agree": 0, "disagree": 0, "too_close_to_tell": 6}}, "RPBE against r²SCAN": {"on_each_member's_sign": {"agree": 4, "disagree": 0}, "on_each_pair's_order": {"agree": 0, "disagree": 0, "too_close_to_tell": 6}, "mean_difference": -0.035, "mean_absolute_difference_as_percent_of_the_mean_size": 8.1, "mean_absolute_difference_in_changes_between_members_as_percent_of_their_mean_size": null}, "PBEsol against r²SCAN": {"on_each_member's_sign": {"agree": 4, "disagree": 0}, "on_each_pair's_order": {"agree": 0, "disagree": 0, "too_close_to_tell": 6}, "mean_difference": -0.04, "mean_absolute_difference_as_percent_of_the_mean_size": 9.3, "mean_absolute_difference_in_changes_between_members_as_percent_of_their_mean_size": null}}}]}